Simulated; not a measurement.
{"formula": "Cs2CdSnF6", "space_group": "P4/mmm", "property": "electric field gradients and quadrupole couplings", "method": {"name": "r²SCAN", "program": "dft", "known_error": "In our tests on 74 crystals, 83 quadrupole couplings of various elements lay typically 10% from the measured ones, and within 25% four times in five, though small ones can be far off."}, "notes": ["The gradients are for atoms at rest. Vzz is the tensor's principal value of largest size. A coupling is the size of eQVzz/h, for the isotope's tabulated quadrupole moment Q (Stone, IAEA, INDC(NDS)-0833, 2021). A site's number counts its element's sites in the structure's order.", "Spin–orbit coupling is left out, which can move the gradients at and beside Sn. In our tests it moved some heavy elements' by next to nothing, and Bi's in Bi₂Se₃ by over half.", "The remaining notes are on the crystal's structure and ground state.", "The gap of a halide in r²SCAN is typically 25 to 35% too narrow, by our tests."], "values": {"sites": {"Cs": {"Vzz_1e21_V_per_m2": 0.32, "asymmetry": 0.0, "Vzz_axis": "along c", "isotope": "133Cs", "quadrupole_coupling_size_MHz": 0.026, "highest_NQR_line_MHz": 0.006}, "Cd": {"Vzz_1e21_V_per_m2": -6.19, "asymmetry": 0.0}, "Sn": {"Vzz_1e21_V_per_m2": 6.36, "asymmetry": 0.0}, "F1": {"Vzz_1e21_V_per_m2": 4.94, "asymmetry": 0.12}, "F2": {"Vzz_1e21_V_per_m2": 8.12, "asymmetry": 0.04}, "F3": {"Vzz_1e21_V_per_m2": 7.7, "asymmetry": 0.0}}}, "structure": {"cell": {"a": 4.616, "c": 9.204}, "sites": [["Cs", "2g", 0, 0, 0.2374], ["Cd", "1c", 0.5, 0.5, 0], ["Sn", "1d", 0.5, 0.5, 0.5], ["F", "2e", 0, 0.5, 0.5], ["F", "2f", 0, 0.5, 0], ["F", "2h", 0.5, 0.5, 0.2374]], "relaxed_in": "r²SCAN", "starting_structure": "a calculated one from the Alexandria database"}, "ground_state": {"method": "r²SCAN", "program": "dft", "energy_above_hull_meV_per_atom": 75, "magnetic_order": "none"}, "run_times": {"this_property": ["r²SCAN single point with electric field gradients (10 atoms, 192 k-points): 12 s on 4 vCPUs (Intel Xeon)."]}}